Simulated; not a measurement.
{"formula": "TlSnCl3", "space_group": "R-3", "property": "Bader charges", "method": {"name": "r²SCAN+rVV10, with Bader's analysis of the density", "program": "our DFT code", "known_error": "In our tests on over 100 crystals, our DFT code's and VASP's mean charges of an element differed by 0.01 e in the median, and by about 0.3 e at most, in perchlorates, where our DFT code's match a calculation with all the electrons."}, "notes": ["A Bader charge is not an oxidation state: in a salt it's usually smaller, and in an alloy it also counts how the atoms share the space.", "Our own script averages the atoms' charges, and gives any maximum of the density on a bond between two like atoms of a non-metal or metalloid to those atoms.", "The values leave out spin–orbit coupling.", "The remaining notes are on the crystal's structure and ground state.", "Without spin–orbit coupling, the gap in r²SCAN+rVV10 of a halide of Tl or Pb is typically about 10% too narrow.", "With spin–orbit coupling a gap in r²SCAN+rVV10 is usually too narrow, so it needn't be nearer the real one than the gap without."], "caution": "The crystal's structure or ground state is in some doubt; see the notes after the results.", "structure": {"cell": {"a": 8.172, "c": 16.218}, "sites": [["Tl", "6c", 0, 0, 0.11], ["Sn", "6c", 0, 0, 0.3559], ["Cl", "18f", -0.0056, 0.2466, 0.2575]], "relaxed_in": "r²SCAN+rVV10", "starting_structure": "a calculated one, made by putting other elements into a structure from the Materials Project or the Crystallography Open Database and relaxing it with the learned potential PET-OMat"}, "values": {"mean_charges_e": {"Tl": 0.75, "Sn": 1.3, "Cl": -0.68}, "mean_basin_volumes_Å3": {"Tl": 31.0, "Sn": 28.6, "Cl": 31.9}}, "ground_state": {"method": "r²SCAN+rVV10", "program": "our DFT code", "energy_above_hull_meV_per_atom": 34, "magnetic_order": "none"}, "notes_on_the_results": {"notes": ["The remaining notes are on the crystal's structure and ground state.", "The crystal's relaxation moved far from the starting structure.", "The crystal's strongest bonds, judged by their lengths, formed layers before its relaxation, and now form a three-dimensional network.", "Another structure of this formula, one built by analogy with a form of CsSnCl₃, in space group P2_1/c, lies 24 meV per atom below the crystal."]}, "run_times": {"this_property": ["Our DFT code, r²SCAN+rVV10 single point with Bader charges (10 atoms, 162 k-points): 40 s on 4 vCPUs (Intel Xeon)."]}}